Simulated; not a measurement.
{"formula": "CuInTe2", "space_group": "I-42d", "property": "the electronic and static permittivities, Born charges and optical vibrations at Γ", "method": {"name": "a repeat of the dielectric response, starting from the crystal as relaxed in r²SCAN+rVV10", "program": "VASP 6.6.1; our DFT code", "as_run": ["The electronic permittivity wasn't repeated. In r²SCAN+rVV10 the least direct gap is only 0.46 eV, and under 1 eV VASP's response needs more k-points than we give it time for. The ions' part of the permittivity wasn't repeated. The response to a field didn't converge with the k-points."], "the_first_calculation_in_general": "Perturbation theory gives the electronic permittivity and, except in most magnets, the Born charges. Where it can't take the ground state's functional, another stands in. Harmonic vibrations give the ions' part. Against measurements, r²SCAN's electronic permittivity was typically 5% off (HSE06's 2%), at worst 31% high or 66% low, and the top frequency 3%. Across 120 crystals, r²SCAN's static permittivity was typically 4% off below 20, and 21% above. Our DFT code gives the electrons' response and force constants. A repeat uses VASP. Our own scripts take slopes where runs give only forces or Berry phases, impose symmetry and sum rules, find the modes, and apply Gonze and Lee's formulas."}, "notes": ["VASP calculated the vibrations at Γ from displacements in r²SCAN+rVV10, for the crystal as our DFT code relaxed it."], "caution": "Some of these results are doubtful; see the notes after them.", "structure": {"cell": {"a": 6.199, "c": 12.415}, "sites": [["Cu", "4a", 0, 0, 0], ["In", "4b", 0, 0, 0.5], ["Te", "8d", 0.2156, 0.25, 0.125]], "relaxed_in": "r²SCAN+rVV10", "starting_structure": "a measured one from the Crystallography Open Database"}, "values": {"lowest_optical_vibration_at_Γ_in_cm⁻¹": 49, "highest_vibration_at_Γ_without_the_longitudinal_shift_in_cm⁻¹": 176}, "notes_on_the_results": {"notes": ["The electronic permittivity wasn't repeated. In r²SCAN+rVV10 the least direct gap is only 0.46 eV, and under 1 eV VASP's response needs more k-points than we give it time for. The ions' part of the permittivity wasn't repeated. The response to a field didn't converge with the k-points.", "The Born charges weren't repeated either, so only the lowest and highest transverse frequencies count as repeated.", "Optical vibrations at Γ in cm⁻¹, each with the element that has the largest share of its kinetic energy: 49 (×2, 49% Te), 62 (43% Te), 64 (×2, 49% Te), 68 (44% Te), 130 (100% Te), 131 (100% Te), 136 (×2, 79% Cu), 142 (100% Te), 149 (71% Cu), 163 (46% Te), 165 (×2, 46% Cu), 168 (×2, 52% Te), 173 (×2, 47% Te), 175 (52% Te), 176 (56% Te). In a polar crystal these are the transverse frequencies."]}, "run_times": {"this_calculation": ["Our DFT code, r²SCAN+rVV10 finite-difference Γ-point phonons with their ground state (8 atoms, 800 k-points): 6.8 min on 16 vCPUs (AMD EPYC)."]}}